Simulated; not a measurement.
{"formula": "MgMnHfSe4", "space_group": "Imma", "property": "electric field gradients and quadrupole couplings", "method": {"name": "r²SCAN", "program": "dft", "known_error": "In our tests on 74 crystals, none a known magnet or with a U, 83 quadrupole couplings lay typically 10% from the measured ones, but small ones can be far off, and in four salts with nearly degenerate d orbitals Fe's Mössbauer splittings were mostly 1.6 to 3 times too large."}, "notes": ["The gradients are for atoms at rest. Vzz is the tensor's principal value of largest size. A coupling is the size of eQVzz/h, for the isotope's tabulated quadrupole moment Q (Stone, IAEA, INDC(NDS)-0833, 2021). A site's number counts its element's sites in the structure's order.", "Spin–orbit coupling is left out, which can move the gradients at and beside Hf. In our tests it moved some heavy elements' by next to nothing, and Bi's in Bi₂Se₃ by over half.", "The gradients are those of the magnetic state, whose order, uneven filling of the orbitals or slight distortion can give a site a gradient or an asymmetry that the structure's symmetry forbids. Where it makes a site's atoms differ, the largest is given. An NQR line leaves out the hyperfine field of that order, which would split it.", "The remaining notes are on the crystal's structure and ground state.", "r²SCAN can choose the wrong magnetic order, or give one to a crystal that really has none."], "caution": "Some of these results are doubtful; see the notes after them.", "structure": {"cell": {"a": 7.786, "b": 7.83, "c": 11.307}, "sites": [["Mg", "4e", 0, 0.25, 0.641], ["Mn", "4c", 0.25, 0.25, 0.25], ["Hf", "4a", 0, 0, 0], ["Se", "8h", 0, 0.0191, 0.2349], ["Se", "8i", 0.2378, 0.25, 0.0025]], "relaxed_in": "r²SCAN", "starting_structure": "a calculated one from the Alexandria database"}, "values": {"sites": {"Mg": {"Vzz_1e21_V_per_m2": 0.63, "asymmetry": 0.88, "isotope": "25Mg", "quadrupole_coupling_size_MHz": 3.02, "highest_NQR_line_MHz": 0.814}, "Mn": {"Vzz_1e21_V_per_m2": 3.09, "asymmetry": 0.07, "Vzz_axis": "along c (towards a neighbouring Se)", "isotope": "55Mn", "quadrupole_coupling_size_MHz": 24.6, "highest_NQR_line_MHz": 7.38}, "Hf": {"Vzz_1e21_V_per_m2": -8.73, "asymmetry": 0.39, "isotope": "177Hf", "quadrupole_coupling_size_MHz": 711, "highest_NQR_line_MHz": 150}, "Se1": {"Vzz_1e21_V_per_m2": 2.85, "asymmetry": 0.14}, "Se2": {"Vzz_1e21_V_per_m2": -3.94, "asymmetry": 0.78}}}, "ground_state": {"method": "r²SCAN", "program": "dft", "energy_above_hull_meV_per_atom": 58, "magnetic_order": "antiferromagnetic"}, "notes_on_the_results": {"notes": ["Among the atoms of Mn, Vzz lies along 2 different directions.", "By Löwdin's projections, Mn's d orbitals hold 5.34 electrons, and dxy + dx²−y² − (dxz + dyz)/2 − dz² is +0.02, with z along the axis of Vzz. These counts move charge from anions to cations, so they compare only between sites with like neighbours, and to about 0.03 electron. A positive imbalance makes Vzz more positive, but uneven p orbitals, which aren't counted, often outweigh it.", "Where the asymmetry is near 1, Vzz's sign and axis say little.", "The remaining notes are on the crystal's structure and ground state.", "Without a U, the gap in r²SCAN of a compound with moments on an open d shell can be several times too narrow."]}, "run_times": {"this_property": ["r²SCAN single point with electric field gradients (28 atoms, 150 k-points, spin-polarised): 80 s on 16 vCPUs (AMD EPYC).", "r²SCAN single point (28 atoms, 150 k-points, spin-polarised): 2.2 min on 16 vCPUs (AMD EPYC).", "Together these used 57 vCPU-minutes."]}}